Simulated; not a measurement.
{"formula": "C10H12N6O", "space_group": "C2/c", "property": "spin–orbit splittings at the band edges", "method": {"name": "r²SCAN with spin–orbit coupling", "program": "dft", "known_error": "In our tests on 11 semiconductors with no atom heavier than tellurium, r²SCAN's split-off energies were typically 5% under the measured ones (in Carrier and Wei, arXiv:cond-mat/0403409), while its gaps are usually too narrow, and its spin splittings have had only one test against measurement (Sakano et al., arXiv:1205.3005)."}, "notes": ["The bands, and so the gap, were made self-consistent with spin–orbit coupling, with no atom moved.", "The crystal has an inversion, which with time reversal keeps every level twofold, so no band's spins are split.", "Coordinates of k are in the reciprocal axes of the conventional cell."], "caution": "The crystal's structure or ground state is in some doubt; see the notes after the results.", "structure": {"cell": {"a": 11.384, "b": 16.433, "c": 6.204, "beta": 93.16}, "sites": [["C", "8f", 0.059, 0.1297, 0.0913], ["C", "8f", 0.0896, 0.2344, 0.3678], ["C", "8f", 0.1066, 0.4702, 0.7887], ["C", "8f", 0.1219, 0.3864, 0.8169], ["C", "8f", 0.2046, 0.478, 0.3113], ["H", "8f", 0.0083, 0.0945, 0.4988], ["H", "8f", 0.0441, 0.2724, 0.4797], ["H", "8f", 0.1059, 0.1688, 0.9838], ["H", "8f", 0.1198, 0.0895, 0.1808], ["H", "8f", 0.1326, 0.2716, 0.2505], ["H", "8f", 0.1525, 0.1949, 0.455], ["O", "4e", 0, 0.4145, 0.25], ["N", "4e", 0, 0.182, 0.25], ["N", "4e", 0, 0.4915, 0.25], ["N", "8f", 0.1428, 0.3179, 0.8448], ["N", "8f", 0.2114, 0.0619, 0.6682]], "relaxed_in": "r²SCAN+rVV10", "starting_structure": "a measured one from the Crystallography Open Database"}, "values": {"r²SCAN_gap_without_the_coupling_eV": 1.95, "r²SCAN_gap_with_the_coupling_eV": 1.95, "valence_top_at": "zone-boundary point k = (0, 1, 0)", "conduction_bottom_at": "near k = (0.58, 0.04, 0.02)", "valence_spin_splitting_meV": 0, "valence_spin_splitting_coefficient_α_eV_Å": 0, "conduction_spin_splitting_meV": 0, "conduction_spin_splitting_coefficient_α_eV_Å": 0}, "ground_state": {"method": "r²SCAN+rVV10", "program": "dft", "energy_above_hull_meV_per_atom": 379, "magnetic_order": "none"}, "notes_on_the_results": {"notes": ["Without the coupling, neither edge is a threefold level that lies clear of the other bands, so no split-off energy is given.", "The remaining notes are on the crystal's structure and ground state.", "In our tests on crystals of molecules, so narrow a gap in r²SCAN+rVV10 was typically 25 to 40% narrower than HSE06's, which may itself be too narrow."]}, "run_times": {"this_property": ["r²SCAN single point, 2 runs (58 atoms): 7 s (16 k-points) and 16 s (72 k-points) on 16 vCPUs (AMD EPYC).", "r²SCAN single point with band energies, 2 runs (58 atoms, 16 k-points): 12 s (bands at 25 k-points) and 18 s (bands at 49 k-points) on 16 vCPUs (AMD EPYC).", "r²SCAN+SOC single point with band energies (58 atoms, 16 k-points, with a search for the band edges over many further k-points): 21 s on 16 vCPUs (AMD EPYC).", "Together these used 20 vCPU-minutes."]}}